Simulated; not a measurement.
{"formula": "Nb2O2(Se2O5)(SeO3)2", "space_group": "Pc", "property": "elastic stiffness", "method": {"name": "r²SCAN, from the stresses under strains of about 1% with the atoms relaxed, at 0 K", "program": "dft", "known_error": "In our tests of r²SCAN on semiconductors and insulators without moments, the bulk modulus was typically 6% from the measured one (167 crystals), and the shear modulus 4%, mostly too high (57)."}, "notes": ["The constants are the independent ones, in Voigt's notation, with x along a and y in the plane of a and b.", "The first three moduli are a polycrystal's, as Hill's means of Reuss's and Voigt's bounds, and they give the sound speeds and the Debye temperature. The hydrostatic bulk modulus is a single crystal's, in the limit of zero pressure. The minimum conductivity is Cahill's estimate of what vibrations alone would carry in the same solid fully disordered, at high temperature, and isn't the crystal's.", "An elastically stable crystal can still have unstable vibrations.", "The remaining notes are on the crystal's structure and ground state.", "The gap in r²SCAN is typically 20 to 30% too narrow, by our tests."], "caution": "Some of these results are doubtful; see the notes after them.", "values": {"bulk_modulus_GPa": 36.3, "shear_modulus_GPa": 23.6, "young_modulus_GPa": 58.2, "poisson_ratio": 0.23, "elastically_stable": true, "elastic_constants_GPa": {"C11": 94.0, "C12": 5.4, "C13": 25.3, "C22": 67.9, "C23": 8.7, "C33": 100, "C44": 23.9, "C55": 26.1, "C66": 14.3, "C15": 14.9, "C25": -6.1, "C35": -21.5, "C46": -5.8}, "density_g_per_cm3": 4.26, "hydrostatic_bulk_modulus_GPa": 34.8, "bulk_modulus_bounds_GPa": [34.8, 37.9], "shear_modulus_bounds_GPa": [19.5, 27.7], "universal_anisotropy_index": 2.2, "bulk_over_shear_modulus": 1.54, "young_moduli_along_x_y_z_GPa": [67.6, 65.6, 66.0], "linear_compressibilities_along_x_y_z_per_TPa": [6.52, 13.7, 8.54], "longitudinal_sound_speed_km_per_s": 3.99, "transverse_sound_speed_km_per_s": 2.35, "mean_sound_speed_km_per_s": 2.61, "debye_temperature_K": 318, "minimum_lattice_thermal_conductivity_W_per_m_K": 0.81}, "structure": {"cell": {"a": 11.461, "b": 6.724, "c": 7.59, "beta": 108.95}, "sites": [["Nb", "2a", 0, 0.0043, 0], ["Nb", "2a", 0.3496, 0.4932, 0.8893], ["Se", "2a", 0.0126, 0.4442, 0.7393], ["Se", "2a", 0.336, 0.0567, 0.1524], ["Se", "2a", 0.6613, 0.4824, 0.4333], ["Se", "2a", 0.6739, 0.0709, 0.7794], ["O", "2a", 0.0034, 0.0781, 0.2282], ["O", "2a", 0.011, 0.2871, 0.5592], ["O", "2a", 0.168, 0.4784, 0.8323], ["O", "2a", 0.1828, 0.0144, 0.0538], ["O", "2a", 0.3327, 0.2156, 0.3279], ["O", "2a", 0.3552, 0.4212, 0.6647], ["O", "2a", 0.3595, 0.2133, 0.9899], ["O", "2a", 0.5305, 0.4727, 0.5034], ["O", "2a", 0.5879, 0.0995, 0.3288], ["O", "2a", 0.6775, 0.246, 0.964], ["O", "2a", 0.7669, 0.4157, 0.626], ["O", "2a", 0.8205, 0.0212, 0.3891], ["O", "2a", 0.9921, 0.287, 0.9028]], "relaxed_in": "r²SCAN", "starting_structure": "a calculated one from the Materials Project"}, "ground_state": {"method": "r²SCAN", "program": "dft", "energy_above_hull_meV_per_atom": 0, "magnetic_order": "none"}, "notes_on_the_results": {"notes": ["The crystal is so anisotropic that its polycrystal's shear modulus, and what follows from that, is only a rough guide."]}, "run_times": {"this_property": ["r²SCAN relaxation in a fixed cell for the elastic constants, 5 runs (38 atoms, 36 k-points): from 3.0 min (5 steps) to 8.3 min (8 steps) on 4 vCPUs (Intel Xeon), summing to 28 min.", "r²SCAN relaxation in a fixed cell for the elastic constants, 3 runs (38 atoms, 36 k-points): from 7 s (9 steps) to 8 s (10 steps) on one H100 GPU, summing to 23 s.", "r²SCAN relaxation in a fixed cell for the elastic constants (38 atoms, 36 k-points, 10 steps): 2.7 min on 16 vCPUs (AMD EPYC).", "Together these used 2.6 vCPU-hours and 23 s of an H100."]}}